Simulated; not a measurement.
{"formula": "Zr4AlC2S", "space_group": "P-6m2", "property": "optical response and colour of a metal", "method": {"name": "r²SCAN", "program": "dft", "known_error": "In our tests on 21 metals, its reflectance near 633 nm missed the measured one by 4 percentage points in the median, but by 19 to 28 in copper, TiN and AuAl₂, and in an earlier test by 38 in VN."}, "notes": ["The spectrum is that of independent particles, without local fields or spin–orbit coupling. The free electrons' damping isn't calculated, but taken as 0.1 eV. The transitions between bands are smeared by 0.1 eV, and their lifetimes, which would smooth peaks and dips, are left out.", "A reflectance is a flat surface's at normal incidence, and the colour is that of its mirror reflection in daylight. They and ε are means over polarisations. The film is free-standing and has that mean ε, and the sunlight is AM1.5G. The sphere is far smaller than the wavelength, and a value for a range is a mean over photon energy.", "The lowest plasmon is taken as the first energy at which ε₁ rises through zero with an ε₂ under 2, or under 5 if that zero is sharp. The strongest peak of energy loss can lie far higher. Over 8 eV ε₁ often grazes zero, so the plasmon can be many eV wide, and another zero could have counted. Its energy hasn't been tested against measurement."], "values": {"unscreened_plasma_energy_of_free_electrons_eV": 2.96, "least_unscreened_plasma_energy_over_polarisations_eV": 1.8, "polarisation_of_plasmon_and_onset": "across c", "lowest_plasmon_eV": 18.83, "interband_onset_eV": null, "reflectance_percent": {"450 nm": 43, "550 nm": 42, "633 nm": 45, "650 nm": 46}, "permittivity_at_633_nm": {"ε1": 2.6, "ε2": 14}, "interband_ε2": {"0.5 eV": 43, "0.75 eV": 35, "1 eV": 28, "1.25 eV": 24, "1.5 eV": 22, "2 eV": 14, "3 eV": 12, "5 eV": 9.2}, "colour_CIELAB": {"L*": 71, "a*": 2, "b*": 0, "C*": 2}, "sunlight_absorbed_by_an_opaque_piece_percent": 50, "daylight_through_a_10_nm_film_percent": 33, "width_of_hyperbolic_range_eV": 0.0, "absorption_of_a_small_sphere_in_water_um2_per_um3": {"400 to 700 nm": 16, "700 to 1350 nm": 5.9}, "mean_interband_ε2_from_800_to_2500_nm": 30}, "structure": {"cell": {"a": 3.376, "c": 13.346}, "sites": [["Zr", "2g", 0, 0, 0.3623], ["Zr", "2h", "1/3", "2/3", 0.1757], ["Al", "1a", 0, 0, 0], ["C", "2i", "2/3", "1/3", 0.2694], ["S", "1d", "1/3", "2/3", 0.5]], "relaxed_in": "r²SCAN", "starting_structure": "a calculated one from the Open Quantum Materials Database"}, "ground_state": {"method": "r²SCAN", "program": "dft", "energy_above_hull_meV_per_atom": 22, "magnetic_order": "none"}, "notes_on_the_results": {"notes": ["The free electrons' plasma energy is 2.96 eV (3.4 across c and 1.8 along c). The plasmon is given for light polarised across c, where the crystal conducts best. That polarisation's ε₁ first rises through zero at 0.67 eV, but with an ε₂ of 43 that is too damped to count as a plasmon. The lowest zero that is sharp, or has little loss, is the plasmon at 18.83 eV.", "Up to 8 eV, the mean ε₂ of the transitions between bands has local peaks of 45 at 0.6 eV and 10 at 6.3 eV. For light polarised across c, the ε₂ of the transitions between bands is already over 1 at 0.3 eV, the lowest energy that is looked at, so no onset is given. A clear window, in which it stays under 1 just above the plasmon, is looked for only where the plasmon lies under 5 eV.", "The absorption of a small sphere of it in water has no strong, clear peak between 0.5 and 5 eV, but rises to 46 μm² per μm³ by 5 eV. The sphere's plasmon needs ε₁ near −3.5 and a small ε₂.", "From 1.40 eV to 1.79 eV, ε₁ is negative for one polarisation and positive for another, and that is the widest of several such stretches. But to count as hyperbolic it has to be larger in size than ε₂ in both, and no such range is 0.05 eV wide. Within that stretch it comes nearest at 1.64 eV, where ε is −2.6 + 18i across c and 5.4 + 21i along c."]}, "run_times": {"this_property": ["r²SCAN single point with independent-particle optics (8 atoms, 676 k-points, 93 bands, k·p interpolation between the k-points): 61 s on 4 vCPUs (AMD EPYC)."]}}